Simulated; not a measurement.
{"formula": "Hf(CN2)2", "space_group": "Pbcn", "property": "shifts of the vibrations at Γ with pressure", "method": {"name": "harmonic modes at Γ, from force constants by perturbation theory in r²SCAN, in cells with 2% less and more volume, with the shape and atoms relaxed", "program": "The DFT code, with our own scripts for the modes and their slopes", "known_error": "In our tests on 14 insulators without moments, half of 62 measured slopes, all under 10 cm⁻¹ per GPa, were met within 0.4, and nine in ten within 1.1."}, "notes": ["A Grüneisen parameter is −d ln ν/d ln V, and a slope is that times the frequency over the bulk modulus, both at zero pressure and 0 K.", "In our tests, two codes' Grüneisen parameters differed by up to 0.15 for lines above 170 cm⁻¹, and mostly by up to 0.4 for those from 90 to 150, and none under 90 was compared. For a line near 90 cm⁻¹ that pressure softens fast, they were −5.9 and −4.4.", "Polar modes are taken at their transverse frequencies.", "The values leave out spin–orbit coupling.", "The remaining notes are on the crystal's structure and ground state.", "The gap in r²SCAN is typically 20 to 30% too narrow, by our tests."], "structure": {"cell": {"a": 9.234, "b": 8.236, "c": 5.945}, "sites": [["Hf", "4c", 0, 0.1135, 0.25], ["C", "8d", 0.2353, 0.1449, 0.6118], ["N", "8d", 0.1208, 0.0744, 0.5607], ["N", "8d", 0.1546, 0.2872, 0.1579]], "relaxed_in": "r²SCAN", "starting_structure": "a calculated one from the Open Quantum Materials Database"}, "values": {"highest_mode_slope_cm-1_per_GPa": null, "highest_mode_gruneisen_parameter": null, "least_gruneisen_parameter_of_modes_from_50_cm-1": null, "modes": [{"frequency_cm-1": 60, "symmetry": "B3u", "allowed_in": "infrared", "gruneisen_parameter": null, "slope_cm-1_per_GPa": null, "kinetic_energy_and_motion": "Hf 74%, N 24%"}, {"frequency_cm-1": 84, "symmetry": "B1u", "allowed_in": "infrared", "gruneisen_parameter": -0.5, "slope_cm-1_per_GPa": -2.4, "kinetic_energy_and_motion": "N 69%, C 23%; shifts CN₂ groups"}, {"frequency_cm-1": 86, "symmetry": "B3g", "allowed_in": "Raman", "gruneisen_parameter": 0.7, "slope_cm-1_per_GPa": 3.4, "kinetic_energy_and_motion": "N 61%, C 28%; shifts CN₂ groups"}, {"frequency_cm-1": 94, "symmetry": "Ag", "allowed_in": "Raman", "gruneisen_parameter": 1.2, "slope_cm-1_per_GPa": 6.3, "kinetic_energy_and_motion": "Hf 69%, N 22%"}, {"frequency_cm-1": 106, "symmetry": "Au", "allowed_in": "neither Raman nor infrared", "gruneisen_parameter": null, "slope_cm-1_per_GPa": null, "kinetic_energy_and_motion": "Hf 69%, N 30%"}, {"frequency_cm-1": 107, "symmetry": "B1g", "allowed_in": "Raman", "gruneisen_parameter": 0.1, "slope_cm-1_per_GPa": 0.6, "kinetic_energy_and_motion": "Hf 82%"}, {"frequency_cm-1": 110, "symmetry": "B3g", "allowed_in": "Raman", "gruneisen_parameter": 0.2, "slope_cm-1_per_GPa": 1.2, "kinetic_energy_and_motion": "Hf 84%"}, {"frequency_cm-1": 125, "symmetry": "Ag", "allowed_in": "Raman", "gruneisen_parameter": -0.2, "slope_cm-1_per_GPa": -1.6, "kinetic_energy_and_motion": "N 66%, C 29%; shifts CN₂ groups"}, {"frequency_cm-1": 132, "symmetry": "B1g", "allowed_in": "Raman", "gruneisen_parameter": -0.2, "slope_cm-1_per_GPa": -1.6, "kinetic_energy_and_motion": "Hf 51%, N 38%"}, {"frequency_cm-1": 135, "symmetry": "B1g", "allowed_in": "Raman", "gruneisen_parameter": 1.2, "slope_cm-1_per_GPa": 9.3, "kinetic_energy_and_motion": "N 68%, C 29%; shifts CN₂ groups"}, {"frequency_cm-1": 135, "symmetry": "B3u", "allowed_in": "infrared", "gruneisen_parameter": null, "slope_cm-1_per_GPa": null, "kinetic_energy_and_motion": "N 79%"}, {"frequency_cm-1": 136, "symmetry": "Au", "allowed_in": "neither Raman nor infrared", "gruneisen_parameter": -0.5, "slope_cm-1_per_GPa": -3.5, "kinetic_energy_and_motion": "N 75%, C 24%; shifts CN₂ groups"}, {"frequency_cm-1": 139, "symmetry": "B2g", "allowed_in": "Raman", "gruneisen_parameter": null, "slope_cm-1_per_GPa": null, "kinetic_energy_and_motion": "Hf 62%, N 34%"}, {"frequency_cm-1": 154, "symmetry": "Ag", "allowed_in": "Raman", "gruneisen_parameter": -1.0, "slope_cm-1_per_GPa": -8.8, "kinetic_energy_and_motion": "N 64%, Hf 21%, C 15%"}, {"frequency_cm-1": 162, "symmetry": "B3u", "allowed_in": "infrared", "gruneisen_parameter": null, "slope_cm-1_per_GPa": null, "kinetic_energy_and_motion": "N 60%, C 22%, Hf 18%; shifts CN₂ groups"}, {"frequency_cm-1": 165, "symmetry": "B2g", "allowed_in": "Raman", "gruneisen_parameter": null, "slope_cm-1_per_GPa": null, "kinetic_energy_and_motion": "N 78%, C 21%; shifts CN₂ groups"}, {"frequency_cm-1": 169, "symmetry": "B1u", "allowed_in": "infrared", "gruneisen_parameter": null, "slope_cm-1_per_GPa": null, "kinetic_energy_and_motion": "N 69%, Hf 17%"}, {"frequency_cm-1": 171, "symmetry": "B2u", "allowed_in": "infrared", "gruneisen_parameter": null, "slope_cm-1_per_GPa": null, "kinetic_energy_and_motion": "N 82%, C 18%; shifts CN₂ groups"}, {"frequency_cm-1": 174, "symmetry": "B3g", "allowed_in": "Raman", "gruneisen_parameter": -0.9, "slope_cm-1_per_GPa": -8.8, "kinetic_energy_and_motion": "N 57%, Hf 33%"}, {"frequency_cm-1": 174, "symmetry": "B2u", "allowed_in": "infrared", "gruneisen_parameter": 0.18, "slope_cm-1_per_GPa": 1.8, "kinetic_energy_and_motion": "N 58%, C 23%, Hf 19%; shifts CN₂ groups"}, {"frequency_cm-1": 174, "symmetry": "B1g", "allowed_in": "Raman", "gruneisen_parameter": null, "slope_cm-1_per_GPa": null, "kinetic_energy_and_motion": "N 96%; turns CN₂ groups"}, {"frequency_cm-1": 202, "symmetry": "B3g", "allowed_in": "Raman", "gruneisen_parameter": null, "slope_cm-1_per_GPa": null, "kinetic_energy_and_motion": "N 49%, Hf 43%"}, {"frequency_cm-1": 202, "symmetry": "B1g", "allowed_in": "Raman", "gruneisen_parameter": 0.21, "slope_cm-1_per_GPa": 2.5, "kinetic_energy_and_motion": "Hf 58%, N 35%"}, {"frequency_cm-1": 211, "symmetry": "B1u", "allowed_in": "infrared", "gruneisen_parameter": null, "slope_cm-1_per_GPa": null, "kinetic_energy_and_motion": "N 53%, Hf 40%"}, {"frequency_cm-1": 213, "symmetry": "B2g", "allowed_in": "Raman", "gruneisen_parameter": null, "slope_cm-1_per_GPa": null, "kinetic_energy_and_motion": "N 87%; turns CN₂ groups"}, {"frequency_cm-1": 222, "symmetry": "Au", "allowed_in": "neither Raman nor infrared", "gruneisen_parameter": 0.27, "slope_cm-1_per_GPa": 3.3, "kinetic_energy_and_motion": "N 68%, C 24%; shifts CN₂ groups"}, {"frequency_cm-1": 226, "symmetry": "B3u", "allowed_in": "infrared", "gruneisen_parameter": null, "slope_cm-1_per_GPa": null, "kinetic_energy_and_motion": "N 86%; turns CN₂ groups"}, {"frequency_cm-1": 232, "symmetry": "B2g", "allowed_in": "Raman", "gruneisen_parameter": 1.06, "slope_cm-1_per_GPa": 14.0, "kinetic_energy_and_motion": "N 51%, Hf 29%, C 20%"}, {"frequency_cm-1": 237, "symmetry": "B1u", "allowed_in": "infrared", "gruneisen_parameter": null, "slope_cm-1_per_GPa": null, "kinetic_energy_and_motion": "Hf 59%, N 38%"}, {"frequency_cm-1": 238, "symmetry": "B3g", "allowed_in": "Raman", "gruneisen_parameter": null, "slope_cm-1_per_GPa": null, "kinetic_energy_and_motion": "N 77%, Hf 22%; turns CN₂ groups"}, {"frequency_cm-1": 266, "symmetry": "B2u", "allowed_in": "infrared", "gruneisen_parameter": null, "slope_cm-1_per_GPa": null, "kinetic_energy_and_motion": "N 91%; turns CN₂ groups"}, {"frequency_cm-1": 272, "symmetry": "Ag", "allowed_in": "Raman", "gruneisen_parameter": null, "slope_cm-1_per_GPa": null, "kinetic_energy_and_motion": "N 95%; turns CN₂ groups"}, {"frequency_cm-1": 272, "symmetry": "Au", "allowed_in": "neither Raman nor infrared", "gruneisen_parameter": null, "slope_cm-1_per_GPa": null, "kinetic_energy_and_motion": "N 78%, Hf 18%; turns CN₂ groups"}, {"frequency_cm-1": 324, "symmetry": "B3u", "allowed_in": "infrared", "gruneisen_parameter": 0.33, "slope_cm-1_per_GPa": 6.1, "kinetic_energy_and_motion": "N 61%, C 23%, Hf 16%; shifts CN₂ groups"}, {"frequency_cm-1": 328, "symmetry": "B2u", "allowed_in": "infrared", "gruneisen_parameter": 0.35, "slope_cm-1_per_GPa": 6.5, "kinetic_energy_and_motion": "N 68%, C 21%; shifts CN₂ groups"}, {"frequency_cm-1": 350, "symmetry": "B1u", "allowed_in": "infrared", "gruneisen_parameter": 0.82, "slope_cm-1_per_GPa": 16.3, "kinetic_energy_and_motion": "N 79%, C 16%; stretches Hf–N"}, {"frequency_cm-1": 361, "symmetry": "B3u", "allowed_in": "infrared", "gruneisen_parameter": 0.81, "slope_cm-1_per_GPa": 16.6, "kinetic_energy_and_motion": "N 66%, C 26%; stretches Hf–N"}, {"frequency_cm-1": 377, "symmetry": "Au", "allowed_in": "neither Raman nor infrared", "gruneisen_parameter": 0.73, "slope_cm-1_per_GPa": 15.7, "kinetic_energy_and_motion": "N 71%, C 25%; shifts CN₂ groups"}, {"frequency_cm-1": 379, "symmetry": "B3g", "allowed_in": "Raman", "gruneisen_parameter": 0.87, "slope_cm-1_per_GPa": 18.7, "kinetic_energy_and_motion": "N 73%, C 25%; turns CN₂ groups"}, {"frequency_cm-1": 382, "symmetry": "B1g", "allowed_in": "Raman", "gruneisen_parameter": 0.49, "slope_cm-1_per_GPa": 10.7, "kinetic_energy_and_motion": "N 74%, C 24%; turns CN₂ groups"}, {"frequency_cm-1": 399, "symmetry": "B1u", "allowed_in": "infrared", "gruneisen_parameter": -0.03, "slope_cm-1_per_GPa": -0.8, "kinetic_energy_and_motion": "N 72%, C 27%; shifts CN₂ groups"}, {"frequency_cm-1": 401, "symmetry": "B2g", "allowed_in": "Raman", "gruneisen_parameter": 0.25, "slope_cm-1_per_GPa": 5.7, "kinetic_energy_and_motion": "N 67%, C 33%; stretches Hf–N"}, {"frequency_cm-1": 404, "symmetry": "Ag", "allowed_in": "Raman", "gruneisen_parameter": -0.01, "slope_cm-1_per_GPa": -0.3, "kinetic_energy_and_motion": "N 74%, C 23%; shifts CN₂ groups"}, {"frequency_cm-1": 408, "symmetry": "B1g", "allowed_in": "Raman", "gruneisen_parameter": 0.41, "slope_cm-1_per_GPa": 9.6, "kinetic_energy_and_motion": "N 70%, C 26%; shifts CN₂ groups"}, {"frequency_cm-1": 416, "symmetry": "B3g", "allowed_in": "Raman", "gruneisen_parameter": 0.25, "slope_cm-1_per_GPa": 6.0, "kinetic_energy_and_motion": "N 69%, C 27%; shifts CN₂ groups"}, {"frequency_cm-1": 426, "symmetry": "Ag", "allowed_in": "Raman", "gruneisen_parameter": 0.59, "slope_cm-1_per_GPa": 14.2, "kinetic_energy_and_motion": "N 74%, C 25%; stretches Hf–N"}, {"frequency_cm-1": 484, "symmetry": "Au", "allowed_in": "neither Raman nor infrared", "gruneisen_parameter": 0.02, "slope_cm-1_per_GPa": 0.4, "kinetic_energy_and_motion": "N 54%, C 45%; stretches Hf–N"}, {"frequency_cm-1": 493, "symmetry": "B2g", "allowed_in": "Raman", "gruneisen_parameter": 0.21, "slope_cm-1_per_GPa": 5.8, "kinetic_energy_and_motion": "N 67%, C 31%; shifts CN₂ groups"}, {"frequency_cm-1": 496, "symmetry": "B2u", "allowed_in": "infrared", "gruneisen_parameter": 0.54, "slope_cm-1_per_GPa": 15.2, "kinetic_energy_and_motion": "N 60%, C 40%; stretches Hf–N"}, {"frequency_cm-1": 605, "symmetry": "B3g", "allowed_in": "Raman", "gruneisen_parameter": null, "slope_cm-1_per_GPa": null, "kinetic_energy_and_motion": "C 67%, N 33%; bends CN₂ groups"}, {"frequency_cm-1": 606, "symmetry": "B1u", "allowed_in": "infrared", "gruneisen_parameter": null, "slope_cm-1_per_GPa": null, "kinetic_energy_and_motion": "C 68%, N 32%; bends CN₂ groups"}, {"frequency_cm-1": 606, "symmetry": "Ag", "allowed_in": "Raman", "gruneisen_parameter": null, "slope_cm-1_per_GPa": null, "kinetic_energy_and_motion": "C 67%, N 33%; bends CN₂ groups"}, {"frequency_cm-1": 609, "symmetry": "B1g", "allowed_in": "Raman", "gruneisen_parameter": null, "slope_cm-1_per_GPa": null, "kinetic_energy_and_motion": "C 65%, N 35%; bends CN₂ groups"}, {"frequency_cm-1": 609, "symmetry": "B2u", "allowed_in": "infrared", "gruneisen_parameter": null, "slope_cm-1_per_GPa": null, "kinetic_energy_and_motion": "C 67%, N 33%; bends CN₂ groups"}, {"frequency_cm-1": 613, "symmetry": "Au", "allowed_in": "neither Raman nor infrared", "gruneisen_parameter": null, "slope_cm-1_per_GPa": null, "kinetic_energy_and_motion": "C 65%, N 35%; bends CN₂ groups"}, {"frequency_cm-1": 615, "symmetry": "B3u", "allowed_in": "infrared", "gruneisen_parameter": null, "slope_cm-1_per_GPa": null, "kinetic_energy_and_motion": "C 66%, N 34%; bends CN₂ groups"}, {"frequency_cm-1": 620, "symmetry": "B2g", "allowed_in": "Raman", "gruneisen_parameter": null, "slope_cm-1_per_GPa": null, "kinetic_energy_and_motion": "C 63%, N 37%; bends CN₂ groups"}, {"frequency_cm-1": 650, "symmetry": "B1u", "allowed_in": "infrared", "gruneisen_parameter": 0.04, "slope_cm-1_per_GPa": 1.6, "kinetic_energy_and_motion": "C 60%, N 40%; bends CN₂ groups"}, {"frequency_cm-1": 657, "symmetry": "Ag", "allowed_in": "Raman", "gruneisen_parameter": 0.05, "slope_cm-1_per_GPa": 1.8, "kinetic_energy_and_motion": "C 55%, N 45%; bends CN₂ groups"}, {"frequency_cm-1": 661, "symmetry": "B1g", "allowed_in": "Raman", "gruneisen_parameter": 0.15, "slope_cm-1_per_GPa": 5.7, "kinetic_energy_and_motion": "C 56%, N 44%; bends CN₂ groups"}, {"frequency_cm-1": 664, "symmetry": "B3u", "allowed_in": "infrared", "gruneisen_parameter": 0.05, "slope_cm-1_per_GPa": 1.8, "kinetic_energy_and_motion": "C 57%, N 43%; bends CN₂ groups"}, {"frequency_cm-1": 669, "symmetry": "B3g", "allowed_in": "Raman", "gruneisen_parameter": 0.09, "slope_cm-1_per_GPa": 3.4, "kinetic_energy_and_motion": "C 56%, N 44%; bends CN₂ groups"}, {"frequency_cm-1": 671, "symmetry": "B2g", "allowed_in": "Raman", "gruneisen_parameter": 0.06, "slope_cm-1_per_GPa": 2.3, "kinetic_energy_and_motion": "C 52%, N 48%; bends CN₂ groups"}, {"frequency_cm-1": 687, "symmetry": "Au", "allowed_in": "neither Raman nor infrared", "gruneisen_parameter": 0.2, "slope_cm-1_per_GPa": 7.7, "kinetic_energy_and_motion": "N 60%, C 40%; bends CN₂ groups"}, {"frequency_cm-1": 690, "symmetry": "B2u", "allowed_in": "infrared", "gruneisen_parameter": 0.13, "slope_cm-1_per_GPa": 5.0, "kinetic_energy_and_motion": "N 58%, C 42%; bends CN₂ groups"}, {"frequency_cm-1": 1383, "symmetry": "B3u", "allowed_in": "infrared", "gruneisen_parameter": null, "slope_cm-1_per_GPa": null, "kinetic_energy_and_motion": "N 97%; stretches C–N symmetrically"}, {"frequency_cm-1": 1388, "symmetry": "B2u", "allowed_in": "infrared", "gruneisen_parameter": null, "slope_cm-1_per_GPa": null, "kinetic_energy_and_motion": "N 97%; stretches C–N symmetrically"}, {"frequency_cm-1": 1389, "symmetry": "Au", "allowed_in": "neither Raman nor infrared", "gruneisen_parameter": null, "slope_cm-1_per_GPa": null, "kinetic_energy_and_motion": "N 98%; stretches C–N symmetrically"}, {"frequency_cm-1": 1390, "symmetry": "B1u", "allowed_in": "infrared", "gruneisen_parameter": null, "slope_cm-1_per_GPa": null, "kinetic_energy_and_motion": "N 97%; stretches C–N symmetrically"}, {"frequency_cm-1": 1391, "symmetry": "B3g", "allowed_in": "Raman", "gruneisen_parameter": null, "slope_cm-1_per_GPa": null, "kinetic_energy_and_motion": "N 98%; stretches C–N symmetrically"}, {"frequency_cm-1": 1395, "symmetry": "B2g", "allowed_in": "Raman", "gruneisen_parameter": null, "slope_cm-1_per_GPa": null, "kinetic_energy_and_motion": "N 98%; stretches C–N symmetrically"}, {"frequency_cm-1": 1402, "symmetry": "B1g", "allowed_in": "Raman", "gruneisen_parameter": null, "slope_cm-1_per_GPa": null, "kinetic_energy_and_motion": "N 98%; stretches C–N symmetrically"}, {"frequency_cm-1": 1415, "symmetry": "Ag", "allowed_in": "Raman", "gruneisen_parameter": null, "slope_cm-1_per_GPa": null, "kinetic_energy_and_motion": "N 98%; stretches C–N symmetrically"}, {"frequency_cm-1": 2091, "symmetry": "B3g", "allowed_in": "Raman", "gruneisen_parameter": null, "slope_cm-1_per_GPa": null, "kinetic_energy_and_motion": "C 70%, N 29%; stretches C–N antisymmetrically"}, {"frequency_cm-1": 2099, "symmetry": "B1u", "allowed_in": "infrared", "gruneisen_parameter": null, "slope_cm-1_per_GPa": null, "kinetic_energy_and_motion": "C 71%, N 29%; stretches C–N antisymmetrically"}, {"frequency_cm-1": 2116, "symmetry": "B3u", "allowed_in": "infrared", "gruneisen_parameter": null, "slope_cm-1_per_GPa": null, "kinetic_energy_and_motion": "C 72%, N 28%; stretches C–N antisymmetrically"}, {"frequency_cm-1": 2120, "symmetry": "Ag", "allowed_in": "Raman", "gruneisen_parameter": null, "slope_cm-1_per_GPa": null, "kinetic_energy_and_motion": "C 71%, N 29%; stretches C–N antisymmetrically"}, {"frequency_cm-1": 2127, "symmetry": "B1g", "allowed_in": "Raman", "gruneisen_parameter": null, "slope_cm-1_per_GPa": null, "kinetic_energy_and_motion": "C 71%, N 29%; stretches C–N antisymmetrically"}, {"frequency_cm-1": 2156, "symmetry": "Au", "allowed_in": "neither Raman nor infrared", "gruneisen_parameter": null, "slope_cm-1_per_GPa": null, "kinetic_energy_and_motion": "C 69%, N 31%; stretches C–N antisymmetrically"}, {"frequency_cm-1": 2159, "symmetry": "B2u", "allowed_in": "infrared", "gruneisen_parameter": null, "slope_cm-1_per_GPa": null, "kinetic_energy_and_motion": "C 70%, N 30%; stretches C–N antisymmetrically"}, {"frequency_cm-1": 2312, "symmetry": "B2g", "allowed_in": "Raman", "gruneisen_parameter": null, "slope_cm-1_per_GPa": null, "kinetic_energy_and_motion": "C 67%, N 33%; stretches C–N antisymmetrically"}], "bulk_modulus_GPa": 18, "percent_change_of_axes_for_1_percent_of_volume": {"a": -0.73, "b": 1.25, "c": 0.48}}, "ground_state": {"method": "r²SCAN", "program": "dft", "energy_above_hull_meV_per_atom": 25, "magnetic_order": "none"}, "notes_on_the_results": {"notes": ["The lines at 60, 106, 135, 139, 162, 165, 169, 171, 174, 202, 211, 213, 226, 237, 238, 266, 272, 272, 605, 606, 606, 609, 609, 613, 615, 620, 1383, 1388, 1389, 1390, 1391, 1395, 1402, 1415, 2091, 2099, 2116, 2120, 2127, 2156, 2159 and 2312 cm⁻¹ move too unevenly on the two sides to have a single slope. Squeezing and stretching give Grüneisen parameters of 0.34 and −6.00 at 60 cm⁻¹; −1.84 and −6.69 at 106 cm⁻¹; 0.44 and −3.77 at 135 cm⁻¹; 0.43 and −1.88 at 139 cm⁻¹; 1.95 and 0.78 at 162 cm⁻¹; −1.69 and −3.51 at 165 cm⁻¹; 0.47 and −0.65 at 169 cm⁻¹; −0.80 and −2.04 at 171 cm⁻¹; 3.92 and −1.98 at 174 cm⁻¹; 0.56 and −1.07 at 202 cm⁻¹; 2.37 and 0.93 at 211 cm⁻¹; 0.80 and −1.26 at 213 cm⁻¹; 0.21 and −1.09 at 226 cm⁻¹; −0.47 and −1.13 at 237 cm⁻¹; 1.87 and 0.13 at 238 cm⁻¹; 1.29 and −0.79 at 266 cm⁻¹; 0.97 and −1.16 at 272 cm⁻¹; 0.96 and −0.82 at 272 cm⁻¹; 0.55 and −0.54 at 605 cm⁻¹; 0.45 and −0.47 at 606 cm⁻¹; 0.44 and −0.53 at 606 cm⁻¹; 0.55 and −0.40 at 609 cm⁻¹; 0.49 and −0.63 at 609 cm⁻¹; 0.52 and −0.40 at 613 cm⁻¹; 0.54 and −0.46 at 615 cm⁻¹; 0.56 and −0.53 at 620 cm⁻¹; −0.01 and 0.16 at 1383 cm⁻¹; −0.02 and 0.16 at 1388 cm⁻¹; −0.04 and 0.14 at 1389 cm⁻¹; 0.00 and 0.17 at 1390 cm⁻¹; −0.02 and 0.17 at 1391 cm⁻¹; 0.00 and 0.18 at 1395 cm⁻¹; −0.03 and 0.15 at 1402 cm⁻¹; −0.01 and 0.16 at 1415 cm⁻¹; −0.02 and 0.16 at 2091 cm⁻¹; −0.02 and 0.15 at 2099 cm⁻¹; −0.01 and 0.17 at 2116 cm⁻¹; −0.02 and 0.16 at 2120 cm⁻¹; −0.07 and 0.11 at 2127 cm⁻¹; −0.09 and 0.10 at 2156 cm⁻¹; −0.07 and 0.11 at 2159 cm⁻¹; 0.01 and 0.18 at 2312 cm⁻¹. Any other figure for such a line is the mean of the two sides', and counts as no value.", "A separate calculation of its harmonic spectrum, by frozen waves, found no imaginary mode at its own wavevectors."]}, "run_times": {"this_property": ["r²SCAN relaxation in a fixed cell, 8 runs (28 atoms, 90 k-points): from 20 s to 37 s (both of those: 4 steps) on 16 vCPUs (AMD EPYC), summing to 4.0 min.", "r²SCAN DFPT Γ-point phonons with their ground state, 3 runs (28 atoms, 24 k-points): 51 to 73 s each on 16 vCPUs (AMD EPYC), summing to 3.1 min.", "Together these used 1.9 vCPU-hours."]}}